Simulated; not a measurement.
{"formula": "Rb2Sb4S7", "space_group": "P-1", "property": "band gap under pressure", "method": {"name": "r²SCAN+rVV10, from cells of slightly less and more volume with the shape and atoms relaxed, at 0 K", "program": "dft", "known_error": "In our tests of r²SCAN on nine mostly stiff crystals without moments, the gap's dE/d ln V was on average 1.0 eV from the measured one and its dE/dP 7 meV per GPa, though a soft crystal's error per GPa can be many times that."}, "notes": ["The slopes leave out spin–orbit coupling, which can change them.", "The remaining notes are on the crystal's structure and ground state.", "The gap in r²SCAN+rVV10 is typically 20 to 30% too narrow, by our tests."], "caution": "Some of these results are doubtful; see the notes after them.", "structure": {"cell": {"a": 7.879, "b": 9.524, "c": 11.21, "alpha": 83.46, "beta": 84.52, "gamma": 70.67}, "sites": [["Rb", "2i", 0.1183, 0.216, 0.4504], ["Rb", "2i", 0.2333, 0.7986, 0.8772], ["Sb", "2i", -0.014, 0.3047, 0.7675], ["Sb", "2i", 0.2392, 0.3417, 0.0379], ["Sb", "2i", 0.3553, 0.9157, 0.1713], ["Sb", "2i", 0.4607, 0.4752, 0.662], ["S", "2i", 0.0366, 0.5552, 0.8379], ["S", "2i", 0.0682, 0.9473, 0.2857], ["S", "2i", 0.1372, 0.1546, 0.9482], ["S", "2i", 0.2741, 0.5248, 0.4674], ["S", "2i", 0.3215, 0.6042, 0.1445], ["S", "2i", 0.3879, 0.1554, 0.2121], ["S", "2i", 0.453, 0.2177, 0.6617]], "relaxed_in": "r²SCAN+rVV10", "starting_structure": "a calculated one from the Materials Project"}, "values": {"gap_slope_with_pressure_meV_per_GPa": -49.9, "gap_slope_with_log_volume_eV": 0.89, "least_direct_gap_slope_with_log_volume_eV": 0.99, "hydrostatic_bulk_modulus_GPa": 17.8}, "ground_state": {"method": "r²SCAN+rVV10", "program": "dft", "energy_above_hull_meV_per_atom": 14, "band_gap_eV": 2.22, "band_gap_with_spin_orbit_eV": 2.19, "magnetic_order": "none"}, "notes_on_the_results": {"notes": ["With 2% less and more volume (steps of 0.02 in ln V), and the shape and atoms relaxed, the pressure changes by +0.38 and −0.33 GPa, which is a bulk modulus of 17.8 GPa. Each 1% of volume changes a by 0.38%, b by 0.24% and c by 0.28%, and the angles too.", "The r²SCAN+rVV10 gap changes by −16 meV when squeezed and by +19 meV when stretched, so dE/d ln V is 0.89 eV and dE/dP is −49.9 meV per GPa.", "The least direct gap changes by −19 meV when squeezed and by +21 meV when stretched, so its dE/d ln V is 0.99 eV and its dE/dP is −55.6 meV per GPa.", "A slope of under 1 eV in the volume is within the method's error, so even its sign is unsure.", "The remaining notes are on the crystal's structure and ground state.", "The crystal lies 14 meV per atom above another structure of this formula, one built by analogy with a form of K₂Sb₄S₇, in space group C2/c."]}, "run_times": {"this_property": ["r²SCAN+rVV10 relaxation in a fixed cell, 11 runs (26 atoms, 60 k-points): from 45 s (4 steps) to 89 s (7 steps) on 16 vCPUs (AMD EPYC), summing to 13 min.", "r²SCAN+rVV10 single point with band energies, 3 runs (26 atoms, 12 k-points, bands at 32 k-points): 16 to 19 s each on 16 vCPUs (AMD EPYC), summing to 51 s.", "Together these used 3.8 vCPU-hours."]}}